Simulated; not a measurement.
{"formula": "ScCrNi4", "space_group": "F-43m", "property": "Bader charges", "method": {"name": "r²SCAN, with Bader's analysis of the density", "program": "our DFT code", "known_error": "In our tests on over 100 crystals, our DFT code's and VASP's mean charges of an element differed by 0.01 e in the median, and by about 0.3 e at most, in perchlorates, where our DFT code's match a calculation with all the electrons."}, "notes": ["A Bader charge is not an oxidation state: in a salt it's usually smaller, and in an alloy it also counts how the atoms share the space.", "Our own script averages the atoms' charges, and gives any maximum of the density on a bond between two like atoms of a non-metal or metalloid to those atoms.", "Electrons between the atoms, as in an electride, count as an atom's unless the density has a maximum there.", "The remaining notes are on the crystal's structure and ground state.", "r²SCAN puts the magnetic metals Cr, Fe and Co too low in energy beside many of their compounds, so one that has been made can seem unstable, most of all where that element is among its competing phases.", "r²SCAN can give a metal moments that are too large, or that the real one lacks, and can choose the wrong order."], "caution": "The crystal's structure or ground state is in some doubt; see the notes after the results.", "structure": {"cell": {"a": 6.738}, "sites": [["Sc", "4a", 0, 0, 0], ["Cr", "4c", 0.25, 0.25, 0.25], ["Ni", "16e", 0.6245, 0.6245, 0.6245]], "relaxed_in": "r²SCAN", "starting_structure": "a calculated one from the Alexandria database"}, "values": {"mean_charges_e": {"Sc": 1.56, "Cr": 0.6, "Ni": -0.54}, "mean_basin_volumes_Å3": {"Sc": 10.2, "Cr": 12.8, "Ni": 13.4}}, "ground_state": {"method": "r²SCAN", "program": "our DFT code", "energy_above_hull_meV_per_atom": 21, "magnetic_order": "ferromagnetic", "kind_of_order_is_decided_in_this_method": false}, "notes_on_the_results": {"notes": ["The remaining notes are on the crystal's structure and ground state.", "The magnetic order is undecided, since the lowest states are too close to rank with confidence."]}, "run_times": {"this_property": ["Our DFT code, r²SCAN single point with Bader charges (6 atoms, 12×12×12 k-mesh, spin-polarised): 70 s on 4 vCPUs (Intel Xeon)."]}}